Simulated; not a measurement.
{"formula": "SnSe", "space_group": "Pnma", "property": "the elastic constants, and the bulk, shear and Young's moduli", "method": {"name": "small strains, starting from the crystal as relaxed in vdW-DF-cx", "program": "VASP 6.6.1", "run_in": "vdW-DF-cx", "as_run": ["VASP strained the relaxed crystal, in vdW-DF-cx."], "in_general": "The cell is strained slightly along each independent direction, its atoms are relaxed, and the elastic constants are read from the stresses, in the ground state's own method and magnetic order. The moduli are Hill's means for a dense polycrystal at 0 K. They say how a perfect crystal gives at first, and nothing of when it yields or breaks. Our DFT code, VASP or ABINIT gives the forces and stresses, and our own scripts fit the constants to them. Outside our DFT code they also relax the atoms, and they correct VASP's stress for its cutoff."}, "notes": ["VASP strained the relaxed crystal, in vdW-DF-cx."], "structure": {"cell": {"a": 11.472, "b": 4.17, "c": 4.384}, "sites": [["Sn", "4c", 0.1177, 0.25, 0.0946], ["Se", "4c", 0.3569, 0.25, 0.0222]], "relaxed_in": "vdW-DF-cx", "starting_structure": "a calculated one from the Materials Project"}, "values": {"bulk_modulus_in_GPa": 37, "shear_modulus_in_GPa": 22, "Young's_modulus_in_GPa": 56}, "notes_on_the_results": {"notes": ["Elastic constants in GPa (atoms relaxed under strains of about 1%, x along a and y in the plane of a and b): C₁₁ = 74.9, C₁₂ = 14.6, C₁₃ = 18.1, C₂₂ = 78.7, C₂₃ = 37.5, C₃₃ = 46.1, C₄₄ = 44.7, C₅₅ = 20.6, C₆₆ = 17.7.", "A polycrystal, by Hill's mean: bulk modulus 36.8 GPa, shear modulus 22.4 GPa, Young's modulus 55.9 GPa, Poisson's ratio 0.25."]}, "run_times": {"this_calculation": ["The learned potential PET-OMat, finite-difference Hessian to precondition DFT's relaxation, 7 runs (8 atoms): 8 to 10 s each on 4 vCPUs (AMD EPYC), summing to 62 s.", "VASP, vdW-DF-cx relaxation in a fixed cell for the elastic constants, 7 runs (8 atoms, 240 k-points): from 2.8 min (2 steps) to 6.3 min (3 steps) on 16 vCPUs, summing to 31 min.", "VASP, vdW-DF-cx single point for the elastic constants (8 atoms, 240 k-points): 1.7 min on 16 vCPUs (AMD EPYC).", "Together these used 8.9 vCPU-hours."]}}